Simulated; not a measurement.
{"formula": "PdSbO4", "space_group": "Pnc2", "property": "band gap", "method": {"name": "HSE06, without phonons or spin–orbit coupling", "program": "dft", "known_error": "In our one test on a magnet of a 4d or 5d metal HSE06's gap was about 2 eV wider than the measured one, and in 44 magnetic insulators of 3d metals it missed by 0.7 eV on average."}, "notes": ["Whether the gap is direct is judged in the zone of the magnetic cell, which is twice as large as the crystal's primitive cell and folds its bands.", "HSE06 with spin–orbit coupling isn't set up here for magnets.", "Spin–orbit coupling, which is left out, may change this gap.", "The remaining notes are on the crystal's structure and ground state.", "Without a U, r²SCAN can turn an insulating oxide or halide with moments into a metal.", "r²SCAN can give a metal moments that are too large, or that the real one lacks, and can choose the wrong order."], "caution": "Some of these results are doubtful; see the notes after them.", "values": {"band_gap_eV": 1.03, "gap_type": "direct", "least_direct_gap_eV": 1.03, "band_gap_with_spin_orbit_eV": null, "sizes_of_the_largest_moments_within_atomic_spheres_μB": {"Pd": 0.6}}, "structure": {"cell": {"a": 5.305, "b": 4.599, "c": 5.607}, "sites": [["Pd", "2a", 0, 0, 0], ["Sb", "2b", 0.5, 0, 0.3045], ["O", "4c", 0.1816, 0.227, 0.257], ["O", "4c", 0.3466, 0.7415, 0.5426]], "relaxed_in": "r²SCAN", "starting_structure": "a calculated one from the Alexandria database"}, "ground_state": {"method": "r²SCAN", "program": "dft", "energy_above_hull_meV_per_atom": 23, "band_gap_eV": 0.0, "band_gap_with_spin_orbit_eV": 0.0, "magnetic_order": "antiferromagnetic"}, "notes_on_the_results": {"notes": ["HSE06 can hold up moments and open a false gap in a compound of a 4d or 5d metal that is really a metal, as many ruthenates and molybdates are.", "The structure was relaxed as a metal's, since r²SCAN leaves it no gap.", "The remaining notes are on the crystal's structure and ground state.", "The crystal lies 23 meV per atom above another structure of this formula, one from OQMD in space group I4_1md."]}, "run_times": {"this_property": ["HSE06 single point with band energies, 2 runs (24 atoms, 64 k-points, spin-polarised): 1.8 min (bands at 4 k-points) and 2.1 min (bands at 7 k-points) on 16 vCPUs (AMD EPYC)."]}}